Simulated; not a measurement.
{"material": "amorphous Cu₅₈.₆Zr₄₁.₄", "nominal_atomic_percent": {"Cu": 58.6, "Zr": 41.4}, "how_its_cells_were_made": "The learned potential PET-MAD-S 1.6 cooled 6 melts of about 99 atoms (starting temperature 1600 to 1800 K) at 13 to 14 K/ps, with its pressure corrected to DFT's, to 45% of their starting temperature, and then to 300 K in a few ps. VASP, in r²SCAN at one k-point, without spin, then relaxed each glass's atoms and volume at 0 K. So fast a quench leaves more disorder than a real glass has, and the composition may really crystallise or unmix.", "cell": "Number 4 of 6. One cell's values scatter about the glass's.", "atoms_in_the_cell": {"Cu": 58, "Zr": 41}, "structure": {"method": "A learned potential's quench, relaxed in r²SCAN by VASP.", "cubic_cell_side_angstrom": 11.745, "positions_angstrom": {"Cu": [[3.8, 2.73, 4.19], [11.51, 8.66, 9.39], [0.33, 4.59, 1.2], [4.23, 6.51, 0.19], [7.43, 8.78, 11.14], [8.73, 8.75, 4.93], [8.39, 10.36, 1.2], [6.54, 11.08, 11.4], [8.89, 3.48, 3.37], [5.04, 11.22, 4.16], [7.65, 3.68, 0.98], [10.01, 3.29, 0.76], [2.9, 0.44, 4.93], [10.85, 11.35, 0.72], [6.91, 4.88, 2.86], [3.53, 3.98, 6.39], [8.46, 5.72, 7.13], [8.96, 3.22, 7.45], [10.71, 10.68, 7.93], [2.05, 3.33, 2.48], [7.82, 8.28, 2.62], [0.22, 7.39, 2.16], [1.53, 2.01, 9.91], [3.03, 5.09, 4.15], [2.21, 7.49, 3.69], [7.74, 3.79, 5.42], [6.73, 0.27, 1.94], [10.6, 1.39, 10.63], [9.52, 7.97, 0.8], [1.43, 8.99, 7.49], [3.24, 2.47, 11.74], [1.54, 11.06, 1.0], [4.97, 8.76, 11.5], [0.02, 9.19, 0.18], [10.85, 7.19, 4.44], [5.58, 10.5, 6.52], [5.53, 7.19, 9.73], [7.72, 6.03, 9.43], [6.19, 8.84, 4.62], [2.33, 5.9, 1.75], [8.37, 0.99, 11.5], [2.71, 10.28, 3.16], [1.43, 4.27, 7.92], [0.63, 5.32, 3.57], [8.22, 8.48, 8.7], [4.0, 8.41, 7.73], [2.18, 1.86, 7.27], [0.69, 9.09, 4.81], [11.49, 3.8, 10.54], [4.29, 6.65, 5.74], [9.54, 7.5, 10.24], [1.2, 6.7, 8.73], [9.19, 0.87, 8.59], [9.39, 5.43, 11.42], [10.36, 10.51, 5.26], [7.57, 1.47, 6.46], [5.4, 4.59, 4.82], [11.22, 3.05, 3.04]], "Zr": [[0.74, 11.15, 10.01], [4.56, 4.17, 1.85], [2.65, 8.59, 9.99], [6.54, 1.17, 9.02], [3.25, 11.25, 8.13], [10.38, 8.08, 6.97], [6.48, 2.25, 3.64], [4.81, 6.96, 3.04], [3.9, 2.69, 9.04], [6.45, 7.54, 7.07], [1.18, 2.89, 5.07], [10.58, 5.46, 8.64], [7.07, 6.48, 0.62], [0.5, 0.17, 3.36], [0.68, 1.93, 0.71], [1.41, 6.44, 6.07], [4.96, 1.43, 6.3], [9.81, 5.67, 2.37], [6.28, 4.16, 7.54], [2.55, 8.61, 1.2], [9.4, 10.44, 10.35], [11.37, 2.28, 8.06], [0.86, 11.41, 6.32], [9.37, 1.12, 2.21], [9.96, 1.49, 5.31], [3.74, 11.4, 11.05], [5.59, 9.72, 1.99], [5.81, 1.92, 0.15], [7.73, 11.13, 4.25], [5.83, 9.88, 9.17], [3.45, 9.29, 5.39], [3.67, 0.92, 2.27], [10.41, 4.67, 5.57], [7.71, 6.41, 4.65], [0.1, 6.68, 11.34], [8.59, 3.33, 10.1], [8.2, 10.58, 7.07], [2.35, 4.81, 10.86], [5.64, 4.55, 10.48], [3.73, 5.8, 8.3], [10.39, 9.49, 2.8]]}}, "density": {"method": "The volume that VASP's r²SCAN gave after the learned potential's quench.", "known_error": "Against 31 measured amorphous metals it was 3% high on average, and its root-mean-square error in a change was 9%.", "g_per_cm3": 7.61}, "resistivity": {"method": "Calculated by the Kubo–Greenwood formula, in r²SCAN without spin, by our plane-wave PAW DFT code, at 500 eV on a shifted 3×3×3 mesh. The formula's delta function is broadened to a half-width of 0.1 eV at 1/e of its height. The conductivity is averaged over the axes. The structure is VASP's relaxed one, with no thermal motion, so the temperature enters only by the Fermi function. Spin–orbit coupling, localisation beyond the cell, and a real sample's impurities, voids and surfaces are left out.", "known_error": "It narrowly missed our bar on 93 measured amorphous metals with under 40% of Mn, Fe and Co. It was about 10% low on average, and the root-mean-square error of the logarithm was 26% (32% among films), against 53% for one constant. By a split made afterwards, the 71 that are based on transition metals give 21% against 28%, with 83% of clearly different pairs in the right order, where our bar is 85%. All ten that measure over 300 µΩ cm came out at 0.4 to 0.7 of that. Only one of the 93 held nitrogen, and none was a boride or phosphide of an early transition metal.", "at_300_k_microohm_cm": 165.0, "at_other_broadenings_microohm_cm": {"0.05 eV": 168.0, "0.2 eV": 161.0, "0.4 eV": 159.0}, "notes_on_the_results": {"cautions": ["Among the checked alloys that were calculated at 100 to 200 µΩ cm, one constant did as well as this method (22%), so a small difference from another such alloy may not be real."]}}, "density_of_states": {"method": "Our sums over the same levels, in r²SCAN without spin, by our plane-wave PAW DFT code, each broadened by exp(−x²/s²) with s = 0.15 eV, and counting both spins.", "known_error": "It wasn't checked against measurements. A measured Sommerfeld coefficient is larger than the bare one, by the electrons' coupling to vibrations and spins.", "at_the_fermi_level_per_ev_and_atom": 0.76}, "run_times": ["r²SCAN ground state and Kubo–Greenwood sums in our DFT code (99 atoms): 349 s on 16 vCPUs (AMD EPYC)."]}